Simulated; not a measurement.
{"formula": "Pd5Cu2In", "space_group": "I4/mmm", "property": "electric field gradients and quadrupole couplings", "method": {"name": "r²SCAN", "program": "our DFT code", "known_error": "In our tests on 74 crystals, 83 quadrupole couplings of various elements lay typically 10% from the measured ones, and within 25% four times in five, though small ones can be far off."}, "notes": ["The gradients are for atoms at rest. Vzz is the tensor's principal value of largest size. A coupling is the size of eQVzz/h, for the isotope's tabulated quadrupole moment Q (Stone, IAEA, INDC(NDS)-0833, 2021). A site's number counts its element's sites in the structure's order.", "Spin–orbit coupling is left out, which can move the gradients at and beside In. In our tests it moved some heavy elements' by next to nothing, and Bi's in Bi₂Se₃ by over half."], "caution": "Some of these results are doubtful; see the notes after them.", "structure": {"cell": {"a": 5.732, "c": 7.159}, "sites": [["Pd", "2a", 0, 0, 0], ["Pd", "8f", 0.25, 0.25, 0.25], ["Cu", "4c", 0, 0.5, 0], ["In", "2b", 0, 0, 0.5]], "relaxed_in": "r²SCAN", "starting_structure": "a calculated one from the Alexandria database"}, "values": {"sites": {"Pd1": {"Vzz_1e21_V_per_m2": -1.36, "asymmetry": 0.0, "isotope": "105Pd", "quadrupole_coupling_size_MHz": 21.7, "highest_NQR_line_MHz": 6.52}, "Pd2": {"Vzz_1e21_V_per_m2": 4.86, "asymmetry": 0.17, "isotope": "105Pd", "quadrupole_coupling_size_MHz": 77.5, "highest_NQR_line_MHz": 23.1}, "Cu": {"Vzz_1e21_V_per_m2": 1.96, "asymmetry": 0.17, "Vzz_axis": "at right angles to c (towards a neighbouring In)", "isotope": "63Cu", "quadrupole_coupling_size_MHz": 10.4, "highest_NQR_line_MHz": 5.25}, "In": {"Vzz_1e21_V_per_m2": -3.34, "asymmetry": 0.0, "isotope": "115In", "quadrupole_coupling_size_MHz": 62.4, "highest_NQR_line_MHz": 10.4}}}, "ground_state": {"method": "r²SCAN", "program": "our DFT code", "energy_above_hull_meV_per_atom": 59, "magnetic_order": "none"}, "notes_on_the_results": {"notes": ["By Löwdin's projections, Cu's d orbitals hold 9.77 electrons, and dxy + dx²−y² − (dxz + dyz)/2 − dz² is +0.02, with z along the axis of Vzz. These counts move charge from anions to cations, so they compare only between sites with like neighbours, and to about 0.03 electron. A positive imbalance makes Vzz more positive, but uneven p orbitals, which aren't counted, often outweigh it.", "The gradient at Pd1 and Pd2 is what is left of large parts that cancel. In our repeats of gradients over 0.3 × 10²¹ V/m² that passed our other checks, our DFT code's and VASP's sizes differed by over a quarter at 3 of 36 sites of Pd and 12 of 55 of Pt.", "At Pd1, Pd2 and In, a coarser mesh of k-points may change the gradient by up to a quarter, or by 0.04 × 10²¹ V/m² where it is small."]}, "run_times": {"this_property": ["Our DFT code, r²SCAN single point with electric field gradients (8 atoms, 15×15×15 k-mesh): 19 s on 16 vCPUs (AMD EPYC).", "Our DFT code, r²SCAN single point with electric field gradients (8 atoms, 1,536 k-points): 29 s on 4 vCPUs (AMD EPYC).", "Our DFT code, r²SCAN single point (8 atoms, 9×9×9 k-mesh): 26 s on 4 vCPUs (AMD EPYC).", "Together these used 8.7 vCPU-minutes."]}}